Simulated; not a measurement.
{"formula": "MnPt2Zn2", "space_group": "Cmmm", "property": "electric field gradients and quadrupole couplings", "method": {"name": "r²SCAN", "program": "dft", "known_error": "These runs use the DFT code's usual PAW data, as the ground state did."}, "notes": ["The gradients are for atoms at rest. Vzz is the tensor's principal value of largest size. A coupling is the size of eQVzz/h, for the isotope's tabulated quadrupole moment Q (Stone, IAEA, INDC(NDS)-0833, 2021).", "Spin–orbit coupling is left out, which can move the gradients at and beside Pt. In our tests it moved some heavy elements' by next to nothing, and Bi's in Bi₂Se₃ by over half.", "We haven't compared a gradient at Pt with measurement, so the known error doesn't cover it.", "The gradients are those of the magnetic state, whose order, uneven filling of the orbitals or slight distortion can give a site a gradient or an asymmetry that the structure's symmetry forbids. Where it makes a site's atoms differ, the largest is given. An NQR line leaves out the hyperfine field of that order, which would split it.", "The remaining notes are on the crystal's structure and ground state.", "r²SCAN can give a metal moments that are too large, or that the real one lacks, and can choose the wrong order."], "caution": "Some of these results are doubtful; see the notes after them.", "structure": {"cell": {"a": 3.85, "b": 13.502, "c": 2.773}, "sites": [["Mn", "2a", 0, 0, 0], ["Pt", "4j", 0, 0.3903, 0.5], ["Zn", "4i", 0, 0.1954, 0]], "relaxed_in": "r²SCAN", "starting_structure": "a calculated one from the Alexandria database"}, "values": {"sites": {"Mn": {"Vzz_1e21_V_per_m2": -2.4, "asymmetry": 0.82, "isotope": "55Mn", "quadrupole_coupling_size_MHz": 19.2, "highest_NQR_line_MHz": 5.23}, "Pt": {"Vzz_1e21_V_per_m2": -18.0, "asymmetry": 0.6, "Vzz_axis": "along c (towards a neighbouring Pt)"}, "Zn": {"Vzz_1e21_V_per_m2": -3.27, "asymmetry": 0.84, "isotope": "67Zn", "quadrupole_coupling_size_MHz": 9.64, "highest_NQR_line_MHz": 2.62}}}, "ground_state": {"method": "r²SCAN", "program": "dft", "energy_above_hull_meV_per_atom": 77, "magnetic_order": "antiferromagnetic"}, "notes_on_the_results": {"notes": ["By Löwdin's projections in the DFT code, Pt's d orbitals hold 9.25 electrons, and dxy + dx²−y² − (dxz + dyz)/2 − dz² is +0.09, with z along the axis of Vzz. These counts move charge from anions to cations, so they compare only between sites with like neighbours, and to about 0.03 electron. A positive imbalance makes Vzz more positive, but uneven p orbitals, which aren't counted, often outweigh it.", "The gradient at Pt is what is left of large parts that cancel.", "At Mn and Zn, a coarser mesh of k-points may change the gradient by up to a quarter, or by 0.04 × 10²¹ V/m² where it is small.", "Where the asymmetry is near 1, Vzz's sign and axis say little."]}, "run_times": {"this_property": ["r²SCAN single point with electric field gradients (10 atoms, 3,000 k-points, spin-polarised): 76 s on 16 vCPUs (Intel Xeon).", "r²SCAN single point with electric field gradients on a coarser k-mesh as a check (10 atoms, 1,296 k-points, spin-polarised): 1.9 min on 16 vCPUs (Intel Xeon).", "r²SCAN single point (10 atoms, 800 k-points, spin-polarised): 53 s on 16 vCPUs (Intel Xeon).", "Together these used 64 vCPU-minutes."]}}